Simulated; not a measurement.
{"formula": "SrCo2F6", "space_group": "P-31m", "property": "electric field gradients and quadrupole couplings", "method": {"name": "r²SCAN+U (U = 2.3 eV on Co)", "program": "dft", "known_error": "In our tests on 74 crystals, none a known magnet or with a U, 83 quadrupole couplings lay typically 10% from the measured ones, but small ones can be far off, and in four salts with nearly degenerate d orbitals Fe's Mössbauer splittings were mostly 1.6 to 3 times too large."}, "notes": ["The gradients are for atoms at rest. Vzz is the tensor's principal value of largest size. A coupling is the size of eQVzz/h, for the isotope's tabulated quadrupole moment Q (Stone, IAEA, INDC(NDS)-0833, 2021).", "The gradients are those of the magnetic state, whose order, uneven filling of the orbitals or slight distortion can give a site a gradient or an asymmetry that the structure's symmetry forbids. Where it makes a site's atoms differ, the largest is given. An NQR line leaves out the hyperfine field of that order, which would split it.", "The remaining notes are on the crystal's structure and ground state.", "In our tests on five chlorides and bromides, the gap in r²SCAN with a U was up to 1.5 eV too narrow. We have tested no fluoride, whose gap may be several eV too narrow.", "r²SCAN+U can choose the wrong magnetic order, or give one to a crystal that really has none."], "caution": "The crystal's structure or ground state is in some doubt; see the notes after the results.", "structure": {"cell": {"a": 5.37, "c": 5.166}, "sites": [["Sr", "1a", 0, 0, 0], ["Co", "2d", "1/3", "2/3", 0.5], ["F", "6k", 0.358, 0, 0.2881]], "relaxed_in": "r²SCAN+U (U = 2.3 eV on Co)", "starting_structure": "a calculated one from the Alexandria database"}, "values": {"sites": {"Sr": {"Vzz_1e21_V_per_m2": -3.08, "asymmetry": 0.0, "isotope": "87Sr", "quadrupole_coupling_size_MHz": 22.7, "highest_NQR_line_MHz": 3.78}, "Co": {"Vzz_1e21_V_per_m2": 9.66, "asymmetry": 0.0, "Vzz_axis": "along c", "isotope": "59Co", "quadrupole_coupling_size_MHz": 98.1, "highest_NQR_line_MHz": 21.0}, "F": {"Vzz_1e21_V_per_m2": -5.38, "asymmetry": 0.36}}}, "ground_state": {"method": "r²SCAN+U", "program": "dft", "energy_above_hull_meV_per_atom": 27, "magnetic_order": "ferromagnetic", "kind_of_order_is_decided_in_this_method": false}, "notes_on_the_results": {"notes": ["By Löwdin's projections, Co's d orbitals hold 7.19 electrons, and dxy + dx²−y² − (dxz + dyz)/2 − dz² is +0.32, with z along the axis of Vzz. These counts move charge from anions to cations, so they compare only between sites with like neighbours, and to about 0.03 electron. A positive imbalance makes Vzz more positive, but uneven p orbitals, which aren't counted, often outweigh it.", "The remaining notes are on the crystal's structure and ground state.", "The magnetic order is undecided, since the lowest states are too close to rank with confidence.", "The electrons with a U may settle in several states, and this is the lowest that a search found in this cell."]}, "run_times": {"this_property": ["r²SCAN+U single point with electric field gradients (9 atoms, 392 k-points, spin-polarised): 35 s on 4 vCPUs (AMD EPYC).", "r²SCAN+U single point (9 atoms, 392 k-points, spin-polarised): 42 s on 4 vCPUs (AMD EPYC).", "Together these used 5.1 vCPU-minutes."]}}